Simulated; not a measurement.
{"formula": "CuSe2Cl", "space_group": "P2_1/c", "property": "Bader charges", "method": {"name": "r²SCAN+rVV10, with Bader's analysis of the density", "program": "our DFT code", "known_error": "In our tests on over 100 crystals, our DFT code's and VASP's mean charges of an element differed by 0.01 e in the median, and by about 0.3 e at most, in perchlorates, where our DFT code's match a calculation with all the electrons."}, "notes": ["A Bader charge is not an oxidation state: in a salt it's usually smaller, and in an alloy it also counts how the atoms share the space.", "Our own script averages the atoms' charges, and gives any maximum of the density on a bond between two like atoms of a non-metal or metalloid to those atoms.", "The remaining notes are on the crystal's structure and ground state.", "r²SCAN+rVV10 puts Cu's and Ag's filled d levels too high, so such a compound's gap is typically 0.6 to 1.1 eV too narrow, and can close."], "values": {"mean_charges_e": {"Cu": 0.58, "Se": 0.02, "Cl": -0.63}, "mean_basin_volumes_Å3": {"Cu": 14.1, "Se": 26.0, "Cl": 27.1}}, "structure": {"cell": {"a": 7.678, "b": 4.799, "c": 11.316, "beta": 116.76}, "sites": [["Cu", "4e", 0.1773, 0.1661, 0.2478], ["Se", "4e", 0.2948, -0.0004, 0.6494], ["Se", "4e", 0.4231, 0.6716, 0.846], ["Cl", "4e", 0.0943, 0.0828, 0.8872]], "relaxed_in": "r²SCAN+rVV10", "starting_structure": "a calculated one from the Materials Project"}, "ground_state": {"method": "r²SCAN+rVV10", "program": "our DFT code", "energy_above_hull_meV_per_atom": 0, "magnetic_order": "none"}, "run_times": {"this_property": ["Our DFT code, r²SCAN+rVV10 single point with Bader charges (16 atoms, 96 k-points): 22 s on 16 vCPUs (AMD EPYC)."]}}